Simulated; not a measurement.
{"material": "amorphous Hf₅₇La₄₃ oxynitride with 39% N", "nominal_atomic_percent": {"Hf": 22.86, "La": 17.24, "N": 23.36, "O": 36.54}, "how_its_cells_were_made": "The learned potential PET-MAD-S 1.6 cooled 6 melts of about 100 atoms (starting temperature 4500 K) at 98 to 99 K/ps, with its pressure corrected to DFT's, to 45% of their starting temperature, and then to 300 K in a few ps. VASP, in r²SCAN+rVV10 without spin, then relaxed each glass's atoms and volume at 0 K. Springs kept the hot anions from pairing. So fast a quench leaves more disorder than a real glass has, and the composition may really crystallise or unmix.", "cell": "Number 3 of 6. One cell's values scatter about the glass's.", "atoms_in_the_cell": {"Hf": 23, "La": 18, "N": 24, "O": 37}, "structure": {"method": "A learned potential's quench, last relaxed in r²SCAN+rVV10 by our DFT code.", "cubic_cell_side_angstrom": 11.541, "positions_angstrom": {"Hf": [[6.47, 6.06, 10.95], [9.71, 8.07, 6.68], [7.15, 7.67, 8.35], [6.0, 6.67, 2.54], [5.42, 4.08, 8.9], [9.82, 8.23, 10.1], [2.87, 7.39, 3.37], [6.0, 0.93, 3.26], [2.54, 4.12, 10.47], [10.28, 3.45, 4.07], [7.63, 10.78, 8.64], [3.34, 11.08, 4.12], [3.45, 6.85, 0.01], [2.05, 3.75, 7.35], [10.96, 10.94, 8.1], [1.98, 10.69, 10.3], [8.0, 2.23, 9.6], [11.2, 2.56, 10.07], [4.66, 9.8, 7.8], [0.81, 1.55, 5.29], [0.95, 5.84, 5.47], [0.57, 8.94, 1.33], [10.47, 11.27, 10.99]], "La": [[10.12, 4.77, 7.61], [1.3, 7.45, 9.07], [1.57, 1.33, 1.7], [8.18, 1.44, 6.04], [4.75, 1.39, 7.0], [3.72, 3.53, 4.38], [1.0, 4.97, 1.82], [9.52, 7.26, 3.1], [5.21, 3.8, 1.24], [9.91, 0.01, 3.05], [4.08, 9.79, 1.27], [6.69, 9.29, 4.69], [7.03, 9.27, 0.19], [4.76, 1.19, 10.7], [4.03, 6.75, 6.55], [9.06, 3.78, 0.95], [6.99, 4.95, 5.54], [0.67, 9.54, 4.95]], "N": [[4.38, 5.18, 10.51], [1.92, 5.79, 7.26], [9.18, 0.55, 8.22], [6.57, 3.46, 10.53], [2.56, 9.45, 2.93], [0.37, 0.6, 9.73], [5.45, 7.6, 0.28], [9.51, 3.58, 9.47], [1.03, 3.61, 9.04], [8.75, 9.06, 8.21], [10.28, 4.98, 2.69], [0.43, 3.83, 5.97], [8.89, 3.75, 5.61], [2.3, 8.79, 11.38], [11.48, 9.61, 9.79], [6.34, 11.17, 7.12], [0.01, 11.01, 1.08], [1.7, 5.82, 11.07], [5.19, 10.66, 3.27], [3.03, 0.07, 0.21], [7.05, 5.39, 1.23], [1.33, 0.15, 3.96], [7.91, 7.34, 10.31], [3.76, 6.25, 1.88]], "O": [[9.05, 9.04, 5.11], [3.76, 10.62, 6.03], [4.4, 4.27, 6.73], [0.1, 3.16, 0.36], [9.29, 2.35, 2.66], [0.55, 0.14, 6.68], [6.09, 9.33, 9.26], [0.77, 2.86, 3.43], [7.73, 0.09, 3.95], [8.89, 10.03, 10.76], [3.78, 2.82, 8.98], [10.33, 1.36, 4.9], [3.34, 8.31, 8.13], [2.08, 7.66, 5.27], [8.32, 6.54, 7.03], [10.54, 7.95, 0.49], [7.22, 8.46, 2.35], [6.74, 2.71, 7.9], [5.9, 2.08, 5.0], [10.58, 6.94, 8.68], [0.93, 7.24, 2.5], [2.66, 2.11, 6.09], [5.81, 8.29, 6.81], [4.78, 7.56, 4.14], [5.52, 4.7, 3.51], [3.61, 11.12, 9.04], [10.86, 9.31, 3.05], [6.06, 5.94, 8.5], [9.41, 1.48, 11.13], [2.97, 3.13, 0.62], [10.75, 6.8, 5.39], [7.43, 6.63, 4.1], [2.3, 5.37, 4.07], [3.82, 1.44, 3.31], [6.84, 0.45, 10.11], [6.0, 1.56, 1.38], [11.38, 9.14, 7.07]]}}, "density": {"method": "The volume that VASP's r²SCAN+rVV10 gave after the learned potential's quench.", "known_error": "It was 4% from the measured density (root mean square) in 45 oxide glasses and dense films.", "g_per_cm3": 8.14}, "thermal_conductivity": {"method": "Calculated by the harmonic theory of Allen and Feldman, in r²SCAN+rVV10 without spin, by our plane-wave PAW DFT code. That relaxed the cell's atoms again at its volume, to 0.003 eV/Å, and found its force constants by perturbation theory, at 500 eV and Γ. They were interpolated to 4×4×4 wavevectors, with the long-ranged forces of the Born charges. A mode's diffusivity sums its couplings to the others by the heat flux, and we gave that sum's delta function a Gaussian's standard deviation of 0.9 meV, which is four spacings of the lower half of the modes. The modes have Bose–Einstein statistics, and the structure is frozen at every temperature. Anharmonicity, the long free paths of sound waves, any electrons' heat and a film's interfaces are left out.", "known_error": "It usually reads low, and it failed its check on films. For about 55 bulk oxide glasses at room temperature, it gave a median 0.8 of the measured value, and 0.65 to 1.1 for eight in ten. About a quarter of those were measured as diffusivities, which we multiplied by our own heat capacities. For 19 oxide and nitride films the median was 0.8 too, but that range was 0.5 to 1.6, and it predicted the changes between one laboratory's films no better than assuming none. In–Zn and In–Ga–Zn oxides read 0.45 to 0.75, and no oxide of Hf or Zr could be checked. Other temperatures are nearly unchecked, and the cold values can be much lower still, as Si₃N₄'s was at 100 K.", "at_300_k_w_per_m_k": 0.719, "along_x_y_and_z_at_300_k_w_per_m_k": [0.77, 0.718, 0.668], "by_temperature_w_per_m_k": {"100 K": 0.399, "150 K": 0.521, "200 K": 0.611, "250 K": 0.674, "300 K": 0.719, "400 K": 0.773, "500 K": 0.802, "600 K": 0.82}}, "dielectric_response": {"method": "Perturbation theory in r²SCAN+rVV10 by our DFT code, on a shifted 2×2×2 mesh, with the ions' part from the harmonic modes at Γ. One soft mode can dominate that part in a cell.", "known_error": "These weren't themselves checked against measurements. In 356 oxide cells both constants were a median 2% above those of a method in VASP, whose static constant erred by about 25% against measured oxides. That one was 1.6 to 1.8 times too high for five of nine films with much La or Zr, and only 0.4 to 0.6 of the four highest measured constants, those of Nb₂O₅, SrTa₂O₆, LaLuO₃ and a bismuth borate.", "electronic_dielectric_constant": 5.46, "static_dielectric_constant": 25.1, "mean_born_charges_e": {"Hf": 4.49, "La": 4.21, "N": -3.26, "O": -2.72}}, "run_times": ["r²SCAN+rVV10 relaxation, perturbation theory with a field and Allen–Feldman sums in our DFT code (102 atoms): 998 s on 16 vCPUs (AMD EPYC)."]}